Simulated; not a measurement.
{"property": "binding energies and charge levels of a defect pair", "host": "zinc-blende GaP", "formula": "GaP", "space_group": "F-43m", "defect": "Te on a site of P next to Zn on a site of Ga", "symbol": "Te_P–Zn_Ga", "method": "The defects' values and the gaps are calculated by DFT, and not measured. The main ones are the hybrid HSE06's, with r²SCAN's beside them where those were obtained. The program is the DFT code, a plane-wave PAW code, at 420 eV, with one mean-value k-point in each supercell. In every functional the cell is held at r²SCAN's lattice, and the host's sites and the distances between them are r²SCAN's. At each charge r²SCAN relaxed many starts in the small cell (sites, bonds made or broken, spins and random moves), and the best of those in the main cell. HSE06 then relaxed the best few at the charges that might be stable, with further starts where a carrier might settle on one atom. In the main cell the lowest states' energies add r²SCAN's change from that k-point to a 2×2×2 mesh. Charged cells have Kumagai and Oba's correction (Phys. Rev. B 89, 195205), by our own code, with the static permittivity. Band edges are the perfect crystal's in the same functional, a hybrid's from a coarse mesh plus r²SCAN's change to a fine one, and they aren't shifted to the measured gap. As a check of the size, r²SCAN's lowest structures were relaxed again in the large cell. There is no spin–orbit coupling, dispersion term or vibrational energy. Each run's spin is collinear and fixed. Open shells with no net spin were tried only on dangling bonds in a covalent crystal, or where some moments had turned over by themselves. Holes on separate anions were mostly tried only with parallel spins, so their net spin is undecided.", "known_error": "Against 60 measured levels of pairs, most of them in Si and none a deep one in an oxide, this method's HSE06 missed by 0.09 eV on average and by at most 0.42, so close levels or spins may be in the wrong order, and 14 of the 60 came out metastable or at or beyond a band's edge. Against 18 measured binding energies HSE06 missed by 0.21 eV on average and by at most 0.74, nearly always binding too strongly. Other functionals' values weren't checked against measurements. Levels in wide-gap oxides and nitrides are probably less sure, since they move with the share of exact exchange. The large cell moved about 95% of r²SCAN's levels and bindings by 0.09 eV or less, though it tends to move a layered host's further. Searching 61 defects again, with three times the random moves, found a lower state in HSE06 for 5 of them, by 0.2 to 0.5 eV, and at 7 of 183 stable charges.", "definitions": "The two parts are nearest neighbours of their kinds of site, and an interstitial lies beside its partner or on an atom beside it. A binding energy is the separate parts' energy less the pair's, so it's positive where they attract. At a fixed charge the parts share it in the cheapest way that their counted states allow, which may leave a hole (h⁺) or an electron (e⁻) to the crystal. At a given Fermi level each has its own stable charge, and electrons come and go at that level. A neutral defect is the lowest of its neutral state and its charged ones with their carriers given to the crystal, at the band's edge or self-trapped. Each charge has the lowest sites, shape and spin that were found for it, so a level may join states on unlike sites. Levels are thermodynamic. Stable charges, structures and unlabelled values are HSE06's. A level at or just beyond an edge is of a localised state, and may lie inside the real gap, above all where HSE06's is too narrow. Another functional's values are for the same charges, from its own valence band, and may lie outside its own gap. They're left out where no such state was obtained in it, or its lowest isn't counted. A state isn't counted if a carrier has over 30% of its weight spread on the far half of the atoms, so shallow, hydrogen-like levels are missing, and such a donor or acceptor shows as charged across the gap. Nor is one in which the host breaks down at an extreme charge, by joining its anions with more holes than the parts bring or by further atoms leaving their sites, though most that have a milder charge's shape do count, as do most pairs with v_O at +2. Such states weren't searched in full. A state's energy is its cell's less the perfect cell's, with its electrons exchanged at the valence band's top and no reservoir for its atoms. Its nearest atoms are in Å from its middle. An atom's moment is the spin in its share of the cell, which can be a neighbour's dangling bond's. A small v is a vacancy.", "notes_with_values_in_HSE06_unless_they_name_another_method": ["Some of these results are doubtful; see the notes after them."], "band_gap_eV": {"HSE06": 2.24, "r2SCAN": 1.84}, "binding_energies": {"at_fixed_charge": [{"reaction": "Te_P(+1) + Zn_Ga(-1) → Te_P–Zn_Ga(0)", "binding_eV": {"HSE06": 0.55, "r2SCAN": 0.53, "r2SCAN_in_the_large_cell": 0.53}}], "by_fermi_level_in_HSE06": [{"fermi_level": "the valence band's top", "reaction": "Te_P(+1) + Zn_Ga(-1) → Te_P–Zn_Ga(0)", "binding_eV": {"HSE06": 0.55}}, {"fermi_level": "mid-gap", "reaction": "Te_P(+1) + Zn_Ga(-1) → Te_P–Zn_Ga(0)", "binding_eV": {"HSE06": 0.55}}, {"fermi_level": "the conduction band's bottom", "reaction": "Te_P(+1) + Zn_Ga(-1) → Te_P–Zn_Ga(0)", "binding_eV": {"HSE06": 0.55}}], "between_neutral_defects_in_HSE06": {"binding_eV": {"HSE06": 2.79}, "with_their_carriers_in_the_crystal": ["Te_P(+1)", "Zn_Ga(-1)"]}, "further_apart_in_r2SCAN": {"charge": 0, "about": "Some pairings beyond nearest neighbours, on the nearest pair's kinds of site, each relaxed once at its spin, with no search. A negative energy means that it's bound more strongly.", "pairings": [{"sites_apart_Å": 4.52, "energy_above_the_nearest_pair_eV": {"r2SCAN": 0.23}}]}}, "stable_charges_in_HSE06": [0], "charge_transition_levels": [], "parts_alone": {"Te_P": {"stable_charges_in_HSE06": [1], "charge_transition_levels": [], "levels_at_or_just_beyond_an_edge_in_HSE06": [{"transition": "(+1/-1)", "above_valence_band_eV": {"HSE06": 2.32, "r2SCAN": 2.0, "r2SCAN_in_the_large_cell": 1.99}, "below_conduction_band_in_HSE06_eV": -0.09}]}, "Zn_Ga": {"stable_charges_in_HSE06": [-1], "charge_transition_levels": []}}, "states": [{"method": "HSE06", "charge": 0, "stable_for_fermi_levels_eV": [0.0, 2.24], "net_spin_μB": 0, "structure": "One Te lies on a 4-fold site of P, with 3 Ga at 2.61 Å and 1 Zn at 2.65 Å. One Zn lies 0.31 Å from a 4-fold site of Ga, with 3 P at 2.32 Å and 1 Te at 2.65 Å. Those two atoms are 2.65 Å apart.", "energy_eV": {"HSE06": -5762.981}, "of_which_Kumagai_Oba_correction_eV": 0, "nearest_atoms": ["Te -0.76 -0.76 0.76", "Zn 0.76 0.76 -0.76", "P 1.98 1.98 0.80", "P -0.80 1.98 -1.98", "P 1.98 -0.80 -1.98", "Ga -2.28 -2.28 -0.72", "Ga 0.72 -2.28 2.28", "Ga -2.28 0.72 2.28"]}], "search": {"charges_tried": [-2, -1, 0, 1, 2], "r2SCAN_relaxations_in_the_small_cell": 208, "r2SCAN_relaxations_in_the_main_cell": 9, "HSE06_relaxations": 1}, "host_crystal": {"lattice": "relaxed in r²SCAN", "primitive_cell_Å": ["2.7255 -2.7255 0.0000", "-2.7255 0.0000 -2.7255", "2.7255 2.7255 0.0000"], "atoms_Å": ["Ga 0.0000 0.0000 0.0000", "P 1.3628 -1.3628 -1.3627"], "static_permittivity_in_r2SCAN_xx_yy_zz": [11.4, 11.4, 11.4], "supercells": {"small": {"atoms": 64, "nearest_image_Å": 10.9}, "main": {"atoms": 216, "nearest_image_Å": 16.4, "matrix": [[-3, -6, -3], [-3, 0, 3], [-3, 0, -3]], "k_point": [0.23, -0.23, -0.25]}, "large": {"atoms": 512, "nearest_image_Å": 21.8}}}, "notes_on_the_results": {"notes_with_values_in_HSE06_unless_they_name_another_method": ["Te_P(-1) has more of the host's atoms off their sites than at +1, so its further carriers may be held by the rearranged host as much as by the defect."]}, "run_times": ["search of many r²SCAN relaxations, four at a time, in the small cell, 9 runs (64 atoms): 502 to 1,427 s each on 16 vCPUs (AMD EPYC).", "r²SCAN relaxation, in the main cell, 11 runs: 4 to 11 s each on one H100.", "HSE06 band edges, in the primitive cell (2 atoms): 6 s on 32 vCPUs (AMD EPYC).", "r²SCAN band edges, in the primitive cell, 2 runs (2 atoms): 5 to 24 s each on 32 vCPUs (AMD EPYC).", "HSE06 relaxation, in the main cell, 2 runs: 10 to 13 s each on one H100.", "r²SCAN single point, in the main cell on 2×2×2 k-points, 5 runs: 7 to 8 s each on one H100.", "r²SCAN single point, in the main cell: 4 s on one H100.", "r²SCAN relaxation, in the large cell, 2 runs: 11 to 16 s each on one H100."]}